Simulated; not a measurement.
{"formula": "RbBaPS4", "space_group": "Pnma", "property": "band gap", "method": {"name": "HSE06, without phonons or spin–orbit coupling, but for the values that name the coupling", "program": "dft", "known_error": "In our tests on 150 semiconductors to which it gave 1 to 4 eV, HSE06 missed the measured gap by 0.3 eV on average, and was up to about 1 eV too narrow in ionic ones."}, "notes": ["HSE06's band edges were sought on its k-mesh, at points where the ground state's bands lie at or near their edges, and where its own levels pointed to a narrower gap. So a place that symmetry doesn't fix is usually taken from those bands, and is only rough.", "Coordinates of k are in the reciprocal axes of the conventional cell."], "values": {"band_gap_eV": 3.26, "gap_type": "indirect, but nearly direct", "valence_top_at": "near k = (0, 0, 0.33)", "conduction_bottom_at": "Γ", "least_direct_gap_eV": 3.28, "least_direct_gap_at": "Γ", "band_gap_with_spin_orbit_eV": 3.26}, "structure": {"cell": {"a": 11.433, "b": 6.711, "c": 10.051}, "sites": [["Rb", "4c", 0.0853, 0.25, 0.1558], ["Ba", "4c", 0.1496, 0.25, 0.6041], ["P", "4c", 0.3153, 0.25, 0.892], ["S", "4c", 0.4095, 0.25, 0.0658], ["S", "4c", 0.4202, 0.25, 0.7266], ["S", "8d", 0.213, 0.0018, 0.8831]], "relaxed_in": "r²SCAN+rVV10", "starting_structure": "a calculated one from the Materials Project"}, "ground_state": {"method": "r²SCAN+rVV10", "program": "dft", "energy_above_hull_meV_per_atom": 0, "band_gap_eV": 2.52, "magnetic_order": "none"}, "notes_on_the_results": {"notes": ["At their nearest, the two edges' k-points lie 0.21 Å⁻¹ apart.", "Spin–orbit coupling doesn't change the gap in r²SCAN on this structure, and so is taken not to change HSE06's."]}, "run_times": {"this_property": ["HSE06 single point with band energies, 2 runs (28 atoms, 18 k-points): 30 s (bands at 1 k-point) and 37 s (bands at 4 k-points) on 32 vCPUs (AMD EPYC).", "r²SCAN single point (28 atoms, 12 k-points): 18 s on 4 vCPUs (AMD EPYC).", "r²SCAN single point (28 atoms, 54 k-points): 12 s on 16 vCPUs (AMD EPYC).", "r²SCAN single point with band energies, 2 runs (28 atoms, 12 k-points): 12 s (bands at 15 k-points) and 20 s (bands at 48 k-points) on 16 vCPUs (AMD EPYC).", "r²SCAN+SOC single point with band energies (28 atoms, 12 k-points, with a search for the band edges over many further k-points): 39 s on 16 vCPUs (AMD EPYC).", "Together these used 59 vCPU-minutes.", "Of these, the runs added for a study of the band edges with spin–orbit coupling (methods run: r²SCAN, r²SCAN+SOC) used 23 vCPU-minutes.", "A calculation may also rest on runs that weren't added for it."]}}